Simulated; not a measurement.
{"material": "amorphous Zr₅₇Ti₄₃ oxide", "family": "amorphous high-κ oxides", "design": {"base": "Zr", "second": "Ti", "second_percent": 43, "third": null, "third_percent": 0, "fourth": null, "fourth_percent": 0, "nitrogen": 0}, "nominal_atomic_percent": {"O": 66.67, "Ti": 14.33, "Zr": 19.0}, "method": "One cell of this glass, which learned potentials quenched from the melt and DFT then relaxed. One cell's values scatter about the glass's. Springs kept the hot anions from pairing. So fast a quench leaves more disorder than a real glass has, and the composition may really crystallise or unmix. VASP then calculated the cells in r²SCAN+rVV10 at one k-point, without spin. A cell counts as relaxed if no force is over 0.15 eV/Å. A learned potential proposes how the ions follow a strain or a field, and directions in which it slides are pinned. That can leave one cell's modulus a fifth too high. The moduli are Voigt's averages, an upper bound. Neighbours are counted within 1.32 times the cation's usual distance to its three nearest anions, and their means are over the cations. The mean bond length averages each kind of bond's median. The formation energy is from the elements' crystals and molecules, whose runs had their own cutoff and k-meshes, with no correction. The electrons' responses are plain r²SCAN's. The spectrum is of independent electrons on a finer mesh, with the empty bands raised by HSE06's shift. Tauc's line is fitted where α is 30,000 to 200,000 per cm, and no gap is given where it ends well below the cells' lowest transitions. The index is at 633 nm, from ε∞ in a finite field, with that spectrum's dispersion.", "check_against_measurements": {"summary": "Against measurements on dense films and bulk glasses of oxides and oxynitrides, this method's mean error, and its root-mean-square error in a change, were: density 1% low and 5% (45 cases); Young's modulus 18% low and 21% (29 cases); index 1% high and 3% (34 cases); dielectric constant κ 3% low and 37% (76 cases); Tauc gap 13% low and 23% (31 cases, and 1 with no value). Over amorphous materials of all sorts, they were 1% high and 2% for 50 bond lengths, and 1% high and 13% for 53 coordination numbers. No formation energy or thermal conductivity was compared.", "properties": {"density": {"bar": "met", "least_change_taken_as_resolved": "12%"}, "Young's modulus": {"bar": "missed, with an error in a change of 21% (23% among films), against a bar of 11% and 64% for predicting no change", "least_change_taken_as_resolved": "26%"}, "refractive index": {"bar": "missed, with an error in a change of 4.1% among films, against a bar of 3.5% and 19% for predicting no change", "least_change_taken_as_resolved": "7%"}, "dielectric constant κ": {"bar": "missed, with an error in a change of 37% (45% among films), against a bar of 15% and 90% for predicting no change", "least_change_taken_as_resolved": "57%"}, "Tauc gap": {"bar": "missed, with an error in a change of 23%, against a bar of 9% and 39% for predicting no change", "least_change_taken_as_resolved": "26%"}, "mean bond length": {"bar": "missed, with an error in a change of 2.7% among films, against a bar of 2% and 22% for predicting no change", "least_change_taken_as_resolved": "4%"}, "mean coordination number": {"bar": "missed, with an error in a change of 13% (15% among films), against a bar of 10% and 69% for predicting no change", "least_change_taken_as_resolved": "17%"}}}, "known_limit": "In the comparison with measurements, five of nine films with much La or Zr had a calculated κ of 1.6 to 1.8 times the measured one, though two of LaLuO₃ had a third too little. So a rise in κ that comes from adding either may not be real.", "atoms_in_the_cell": {"O": 66, "Ti": 14, "Zr": 19}, "density_g_per_cm3": 5.097, "youngs_modulus_gpa": 153.87, "mean_coordination": 6.455, "mean_bond_length_angstrom": 2.078, "formation_energy_ev_per_atom": -3.519, "static_dielectric_constant": 36.474, "refractive_index": 2.349, "tauc_gap_ev": 4.111, "bulk_modulus_gpa": 133.437, "shear_modulus_gpa": 58.827, "electronic_dielectric_constant": 5.258, "hse06_gap_between_levels_at_gamma_ev": 4.247, "failures": [], "structure_from_the_learned_potential": {"cubic_cell_side_angstrom": 10.422, "positions_angstrom": {"O": [[4.78, 6.329, 9.821], [6.365, 7.474, 7.531], [0.578, 8.838, 2.717], [1.062, 10.358, 0.867], [0.046, 4.825, 9.507], [9.704, 4.825, 1.652], [6.049, 0.622, 3.472], [8.381, 9.246, 2.071], [1.206, 9.993, 5.292], [3.142, 8.735, 2.035], [7.944, 9.598, 8.654], [9.751, 2.879, 4.852], [10.137, 5.147, 4.063], [8.964, 7.932, 4.736], [4.66, 2.52, 4.649], [0.91, 1.266, 3.371], [6.701, 9.88, 5.782], [0.995, 7.414, 4.761], [6.727, 1.362, 9.233], [3.711, 1.088, 1.093], [3.922, 9.102, 5.755], [1.276, 8.32, 7.284], [8.995, 0.265, 0.204], [10.241, 8.782, 9.496], [4.426, 3.266, 2.295], [1.273, 0.463, 8.391], [7.2, 4.475, 6.963], [3.674, 3.716, 7.5], [1.571, 6.529, 2.168], [3.278, 0.87, 6.617], [2.77, 4.663, 10.213], [8.474, 6.022, 8.804], [6.482, 7.178, 5.053], [3.654, 1.322, 8.998], [9.633, 5.348, 6.729], [3.474, 0.344, 3.731], [3.877, 7.709, 7.88], [3.57, 7.184, 4.469], [9.657, 0.125, 6.676], [6.487, 1.874, 1.266], [2.516, 4.502, 4.394], [1.641, 3.472, 2.111], [1.428, 2.44, 9.94], [5.53, 9.734, 0.239], [9.286, 7.851, 7.179], [7.948, 6.564, 2.796], [1.816, 6.921, 9.604], [5.236, 9.872, 8.012], [9.714, 7.313, 0.864], [4.357, 6.016, 2.344], [9.311, 2.225, 1.693], [7.21, 7.595, 0.025], [1.64, 5.66, 7.223], [5.85, 4.809, 4.312], [4.562, 5.735, 6.563], [9.106, 1.845, 8.743], [5.844, 8.36, 2.947], [7.608, 3.323, 3.326], [9.063, 0.277, 4.107], [2.849, 9.35, 9.794], [6.513, 5.158, 1.434], [1.745, 2.44, 5.474], [5.152, 3.34, 9.853], [0.399, 3.191, 7.363], [6.052, 1.821, 6.677], [8.064, 3.745, 10.072]], "Ti": [[6.171, 6.215, 3.197], [1.182, 4.003, 0.409], [4.894, 7.468, 6.138], [8.597, 8.794, 0.159], [9.344, 3.584, 3.063], [5.127, 1.605, 10.115], [9.794, 0.108, 8.502], [8.057, 1.96, 0.12], [5.978, 2.559, 3.017], [2.861, 5.961, 3.358], [2.334, 0.772, 10.308], [10.408, 1.156, 5.067], [0.055, 8.596, 5.888], [6.789, 0.224, 7.648]], "Zr": [[5.549, 8.156, 9.313], [9.042, 3.922, 8.2], [2.252, 2.295, 7.636], [2.676, 2.452, 3.543], [9.997, 6.925, 3.049], [9.922, 0.27, 2.179], [3.281, 5.726, 8.355], [4.911, 0.564, 5.391], [7.873, 6.525, 6.596], [2.864, 9.557, 7.691], [5.423, 3.841, 6.185], [7.459, 9.112, 3.998], [2.388, 8.922, 3.994], [4.656, 4.732, 0.742], [8.248, 5.7, 0.478], [0.166, 6.735, 8.397], [4.809, 9.894, 2.062], [1.519, 8.26, 0.688], [0.773, 4.41, 5.675]]}}, "structure_relaxed_by_dft": {"cubic_cell_side_angstrom": 10.407, "positions_angstrom": {"O": [[4.814, 6.299, 9.776], [6.358, 7.469, 7.492], [0.565, 8.834, 2.732], [1.054, 10.348, 0.875], [0.036, 4.827, 9.5], [9.695, 4.821, 1.657], [6.04, 0.595, 3.46], [8.367, 9.225, 2.065], [1.186, 9.993, 5.298], [3.128, 8.711, 2.04], [7.887, 9.538, 8.674], [9.726, 2.885, 4.852], [10.158, 5.134, 4.052], [8.95, 7.932, 4.739], [4.666, 2.514, 4.644], [0.899, 1.259, 3.383], [6.7, 9.868, 5.772], [0.993, 7.408, 4.774], [6.723, 1.34, 9.224], [3.706, 1.086, 1.087], [3.91, 9.092, 5.737], [1.276, 8.324, 7.284], [8.992, 0.258, 0.19], [10.221, 8.769, 9.481], [4.427, 3.257, 2.294], [1.252, 0.474, 8.386], [7.19, 4.478, 6.944], [3.66, 3.717, 7.511], [1.562, 6.52, 2.167], [3.276, 0.879, 6.607], [2.768, 4.668, 10.23], [8.456, 6.019, 8.779], [6.461, 7.196, 5.025], [3.629, 1.293, 8.977], [9.621, 5.347, 6.712], [3.467, 0.347, 3.724], [3.884, 7.71, 7.87], [3.569, 7.174, 4.457], [9.609, 0.117, 6.683], [6.493, 1.86, 1.254], [2.552, 4.495, 4.397], [1.613, 3.461, 2.132], [1.434, 2.459, 9.925], [5.516, 9.726, 0.228], [9.268, 7.841, 7.178], [7.94, 6.558, 2.814], [1.823, 6.91, 9.589], [5.234, 9.873, 7.98], [9.713, 7.304, 0.865], [4.348, 5.998, 2.324], [9.302, 2.221, 1.674], [7.197, 7.562, 0.055], [1.641, 5.668, 7.202], [5.855, 4.817, 4.315], [4.545, 5.727, 6.551], [9.072, 1.836, 8.719], [5.829, 8.328, 2.914], [7.609, 3.3, 3.319], [9.032, 0.283, 4.11], [2.822, 9.345, 9.785], [6.521, 5.137, 1.438], [1.74, 2.446, 5.473], [5.138, 3.302, 9.829], [0.384, 3.194, 7.356], [6.052, 1.824, 6.675], [8.047, 3.744, 10.054]], "Ti": [[6.163, 6.209, 3.181], [1.171, 4.014, 0.424], [4.874, 7.456, 6.116], [8.578, 8.774, 0.159], [9.355, 3.573, 3.056], [5.114, 1.561, 10.079], [9.792, 0.1, 8.509], [8.056, 1.957, 0.102], [5.985, 2.538, 2.988], [2.861, 5.946, 3.344], [2.32, 0.784, 10.307], [10.371, 1.162, 5.067], [0.044, 8.593, 5.893], [6.806, 0.221, 7.621]], "Zr": [[5.585, 8.147, 9.277], [9.005, 3.921, 8.169], [2.237, 2.302, 7.624], [2.682, 2.45, 3.549], [9.979, 6.918, 3.057], [9.905, 0.269, 2.177], [3.28, 5.728, 8.353], [4.906, 0.564, 5.397], [7.864, 6.523, 6.559], [2.872, 9.554, 7.689], [5.409, 3.836, 6.171], [7.434, 9.096, 3.983], [2.371, 8.914, 3.993], [4.677, 4.717, 0.72], [8.255, 5.688, 0.46], [0.168, 6.72, 8.38], [4.795, 9.866, 2.06], [1.508, 8.241, 0.689], [0.789, 4.422, 5.676]]}}, "run_times": ["melt and quench on the learned potential PET-MAD-S 1.6 (with VASP's single points, to correct its pressure), 6 runs (99 to 102 atoms): 5,077 to 9,983 s each on 4 vCPUs (AMD EPYC).", "r²SCAN+rVV10 relaxation in VASP, 6 runs (99 to 102 atoms): 712 to 1,069 s each on 16 vCPUs (AMD EPYC, Intel Xeon).", "r²SCAN response to a field in VASP, 4 runs (99 to 102 atoms): 1,894 to 2,543 s each on 16 vCPUs (AMD EPYC).", "r²SCAN+rVV10 force constants in VASP, 4 runs (99 to 102 atoms): 673 to 1,134 s each on 16 vCPUs (AMD EPYC, Intel Xeon).", "r²SCAN+rVV10 elastic constants in VASP, 5 runs (99 to 102 atoms): 863 to 1,939 s each on 16 vCPUs (AMD EPYC, Intel Xeon).", "HSE06 levels in VASP, 4 runs (99 to 102 atoms): 214 to 409 s each on 16 vCPUs (AMD EPYC, Intel Xeon).", "r²SCAN optical spectrum in VASP, 4 runs (99 to 102 atoms): 408 to 955 s each on 16 vCPUs (AMD EPYC, Intel Xeon).", "r²SCAN+rVV10 elastic constants in VASP, with no result: 1,413 s on 16 vCPUs (AMD EPYC)."]}